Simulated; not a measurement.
{"formula": "K2Ca6Si4O15", "space_group": "P2/c", "property": "point defect", "of": {"defect": "interstitial Si"}, "method": {"name": "r²SCAN supercell at one k-point, searched from several starting structures in PBEsol, corrected for its size, and set against HSE06's band edges", "program": "VASP 6.6.1, with our DFT code for the band edges and the permittivity, and pydefect 0.10.1 for the correction"}, "notes": ["Charges from +4 to −4 were calculated, in a supercell of 108 atoms whose images lie 9.2 Å apart. There, at one mean-value k-point, away from Γ, VASP relaxed 30 defect structures with PBEsol, and then, with r²SCAN, the best at each charge that the defect held. A relaxation stops, often at its first step in the second functional, once it is predicted to gain under 4 meV more in the first or 8 meV in the second, and that gain is counted. One that runs out of steps may have up to 50 meV left. The size correction (after Kumagai and Oba) uses a static permittivity of 8.8 to 10.5 by axis.", "The remaining notes are on the crystal's structure and ground state.", "The gap in r²SCAN is typically 20 to 30% too narrow, by our tests."], "caution": "Some of these results are doubtful; see the notes after them.", "values": {"host_band_gap_eV": 6.66, "stable_charges": [4, 2, 0, -2, -4], "transition_levels": [{"charges": "+4/+2", "above_valence_band_eV": 2.29, "below_conduction_band_eV": 4.36}, {"charges": "+2/0", "above_valence_band_eV": 4.36, "below_conduction_band_eV": 2.3}, {"charges": "0/-2", "above_valence_band_eV": 4.61, "below_conduction_band_eV": 2.05}, {"charges": "-2/-4", "above_valence_band_eV": 6.44, "below_conduction_band_eV": 0.22}], "formation_energy_with_fermi_level_at_valence_band_top_eV": {"+4": -7.72, "+3": -5.29, "+2": -3.13, "+1": 1.89, "0": 5.58, "-1": 10.44, "-2": 14.8, "-3": 21.78, "-4": 27.68}, "formation_energy_with_fermi_level_in_mid_gap_eV": 3.53, "growth_for_these_energies": {"favours_the_defect": "most", "chemical_potentials_from_elements_at_0_K_eV": {"Si": 0.0}, "in_equilibrium_with": ["elemental Si"]}, "opposite_growth": {"chemical_potentials_from_elements_at_0_K_eV": {"Si": -8.23}, "in_equilibrium_with": ["O₂ gas at 1000 K and 1 bar", "solid K₆Si₂O₇ from the Materials Project", "solid CaO from the Materials Project"], "adds_to_formation_energy_eV": 8.23}, "capture_of_a_carrier": {"charge_before": 4, "captures": "electron", "zero_phonon_line_eV": 4.23, "relaxation_energy_eV": 3.1, "mean_phonon_energy_meV": 19, "huang_rhys_factor": 161.6, "classical_barrier_to_nonradiative_capture_eV": 0.1, "emission_peak_if_radiative_eV": 1.13, "emission_width_at_300_K_eV": 0.96}}, "structure": {"cell": {"a": 7.381, "b": 5.544, "c": 17.156, "beta": 90.33}, "sites": [["K", "4g", 0.0265, 0.2474, 0.417], ["Ca", "2e", 0, 0.7034, 0.25], ["Ca", "2f", 0.5, 0.6505, 0.25], ["Ca", "4g", 0.2455, 0.261, 0.5909], ["Ca", "4g", 0.4898, 0.2342, 0.4194], ["Si", "4g", 0.2241, 0.2114, 0.2369], ["Si", "4g", 0.2673, 0.2492, 0.9341], ["O", "2e", 0, 0.2574, 0.25], ["O", "4g", 0.0726, 0.252, 0.8876], ["O", "4g", 0.2464, 0.072, 0.7156], ["O", "4g", 0.2751, 0.0256, 0.9979], ["O", "4g", 0.2732, 0.3903, 0.1646], ["O", "4g", 0.2935, 0.4937, 0.9867], ["O", "4g", 0.3224, 0.3141, 0.3129], ["O", "4g", 0.4473, 0.2075, 0.8806]], "relaxed_in": "r²SCAN", "starting_structure": "a calculated one from the Open Quantum Materials Database"}, "ground_state": {"method": "r²SCAN", "program": "our DFT code", "energy_above_hull_meV_per_atom": 0, "magnetic_order": "none"}, "notes_on_the_results": {"notes": ["Aligned by the mean electrostatic potential, HSE06's valence-band top lies 0.80 eV below r²SCAN's, and its conduction-band bottom 0.21 eV above r²SCAN's, whose gap is 5.65 eV with the supercell's settings. Unless it is said below, a deep level stays put while those edges move, so its depth changes by that edge's shift.", "The level (+4/+2) takes more than one electron at once (negative U), and there the charge +3 lies 0.13 eV higher. The level (+2/0) takes more than one electron at once (negative U), and there the charge +1 lies 0.66 eV higher. The level (0/−2) takes more than one electron at once (negative U), and there the charge −1 lies 0.25 eV higher. The level (−2/−4) takes more than one electron at once (negative U), and there the charge −3 lies 0.54 eV higher.", "At a charge of +2, it has 3 O at 1.70 to 1.75 Å, and 2 O atoms have moved 0.8 to 1.0 Å off their sites. At a charge of +4, it has 6 O at 1.82 to 1.87 Å, and one Ca atom has moved 1.0 Å away from it. At a charge of 0, it has 2 O at 1.62 to 1.92 Å, and 2 O atoms have moved 0.9 to 1.1 Å off their sites. At a charge of −2, it has 1 O at 1.71 Å, and one O atom has moved 1.9 Å away from it. At a charge of −4, it has 3 Si at 2.34 to 3.14 Å and 4 Ca at 2.75 to 3.16 Å, and 2 O atoms have moved 1.9 to 2.1 Å off their sites.", "At a charge of +4 the defect can capture an electron from the conduction-band bottom, which frees 4.23 eV. The atoms then move, by 11.2 amu^½ Å in mass-weighted distance, and give 3.10 eV to phonons, so the emission peaks at 1.13 eV. Of that relaxation, 0.18 eV is the correction for the cell's size, mostly for the ions' polarisation beyond it. The motion and its forces are only those within the cell. By the forces that set off that motion, the phonons' mean energy is 19 meV, and so the Huang–Rhys factor is 162. That makes the band 0.58 eV wide at half its height in the cold, and 0.96 eV at 300 K. The two states' parabolas cross 0.10 eV up, which is the classical barrier to capture without light. Any error in HSE06's gap passes into these energies. This capture is at the level (+4/+3), 2.43 eV above the valence-band top and 4.23 eV below the conduction-band bottom. That isn't among the levels above, since the state at a charge of +3 misses being stable by 0.13 eV where it comes nearest. In that state, with one unpaired electron and 44% of the atoms' spin on one Si, it has 4 O at 1.65 to 2.01 Å, and 3 O atoms have moved 0.6 to 0.8 Å off their sites. Stiff modes rule the phonons' mean energy, so the Huang–Rhys factor is a lower bound. The electron is taken from its band's edge, though by this method it first traps itself in this crystal, by 0.37 eV, which would lower the zero-phonon line by as much. In our tests in GaN, this method's emission peaks were 0.15 to 0.9 eV too low.", "That near the conduction-band bottom, and at so high a charge, (−2/−4) may not lie in the gap at all, given the error of the correction for the cell's size.", "O₂ is taken as no richer than at 1000 K and 1 bar, and all else is at 0 K. With the Fermi level less than 1.93 eV above the valence-band top its energy is below zero, so it would form until it had pushed the Fermi level back.", "The size correction reaches 2.8 eV, so the energy at a charge of +4, +3 and −4 is less sure. By this method, the last electron at a charge of −4 is bound hardly more deeply, if at all, than one that traps itself in the perfect crystal, which gains 0.37 eV with its self-interaction avoided. So it may belong or pass to the host, and that charge may not be stable. Each charge's spin was chosen at a k-point that splits degenerate levels, and in PBEsol unless another came close there, so a higher one may be the true one. Only its likeliest places were calculated, so a lower one may have been missed. Only the nearest neighbours are listed, so longer bonds may be left out. HSE06 often makes so wide a gap too narrow, by a few tenths of an eV or, in the widest, by over 2 eV, so levels may lie further from one edge or both than is given, and one just inside the true gap may be missed. The edges' error also passes into the formation energies of charged states, and of those with a shallow or localised carrier."], "on_the_method": {"known_error": "This sort of defect wasn't checked systematically, but donors' levels deeper than 0.1 eV were 0.4 eV from measured ones on average, and anion vacancies' 0.6 eV; formation energies were 0.5 eV off for Schottky and Frenkel pairs, nearly all in halides, and a like calculation of neutral oxygen vacancies was 0.8 eV off."}}, "run_times": {"this_property": ["Our DFT code, r²SCAN single point (54 atoms, 12 k-points): 25 s on 4 vCPUs (AMD EPYC).", "Our DFT code, HSE06 single point with band energies (54 atoms, 8 k-points, bands at 3 k-points): 7.2 min on 16 vCPUs (AMD EPYC).", "Our DFT code, r²SCAN single point with band energies (54 atoms, 24 k-points, bands at 4 k-points): 17 s on 16 vCPUs (AMD EPYC).", "Our DFT code, r²SCAN DFPT Γ-point phonons, permittivity and Born charges with their ground state (54 atoms, 12 k-points, further k-points of its own for the field's response): 3.1 min on 16 vCPUs (AMD EPYC).", "pydefect, finite-size charge corrections, 36 runs: 2 to 4 s each on 4 vCPUs, summing to 2.0 min.", "Its runs, timed or not, include those on the perfect crystal, and any on an element, but not those behind its hull of competing phases."]}}